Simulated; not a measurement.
{"material": "amorphous ZrO₂", "defect": "interstitial Na", "method": "These results are calculated by density functional theory, in the hybrid HSE06 unless a key names another functional. The film is modelled by 6 periodic cells, with no surface, which were chosen from 12 for a low energy and a wide gap. First the learned potential PET-MAD-S 1.6 quenched them from the melt at about 70 K/ps, with springs to keep hot anions from pairing. r²SCAN then aged each by keeping whichever of over 100 local disturbances lowered it, and r²SCAN+rVV10 relaxed it to zero stress. Plain r²SCAN then relaxed its atoms once more. Each site is a random hollow of a cell. The film only relaxes about the defect, and isn't melted or annealed with it, so an impurity that was there during growth may be bonded otherwise. The search can move the defect by a bond or more, and to another place at each charge. Our plane-wave PAW DFT code relaxed each charge at fixed volume and spin, first in r²SCAN (500 eV) from distorted starts and from the neighbouring charges' structures, and then in HSE06 (450 eV) from the best of those, at Γ. Spin–orbit coupling and zero-point motion are left out. Charged cells have Kumagai and Oba's correction, and vertical levels that of Gake et al., both in our own code, with the film's dielectric constants from perturbation theory in r²SCAN, at Γ in one to three of its cells.", "known_error": "In our tests, mostly on vacancies, H and main-group guests in oxides and nitrides, a site's thermodynamic level in HSE06 moved by 0.05 eV in VASP at the same structures (root mean square), by 0.2 in a cell four times as large, and by 0.2 with 60% more starts, which moved a mean of six sites by 0.1. Most hardly moved, and a few by 1 eV or more. Those starts moved HSE06's vertical levels by 0.4 eV, and formation energies in both HSE06 and r²SCAN by 0.2, apart from two sites in Si₃N₄. Where we compared them, HSE06's gaps of such cells lay from about 1.5 eV under measured ones (SiO₂ and AlN) to about 1 over (Nb₂O₅), so whether a level near an edge is in a real film's gap isn't settled.", "check_against_measurements": "In HSE06, eleven vertical levels in amorphous oxides were 0.9 eV from measured absorption, photoemission and detrapping energies (root mean square), which misses our bar of 0.6, though an absorption also has the attraction that these leave out. The error in a change was 1.2 eV, against 2.1 for predicting none. HSE06's thermodynamic levels in two silicate glasses failed against redox potentials in melts: under 80% of pairs were in order, and changes were worse than predicting none. A melt compensates each charge and these cells don't, and the errors follow the defect's charge, by about 1 eV for each unit.", "definitions": "A level is the Fermi level at which two relaxed charges are equal in energy, whatever barrier lies between them. A vertical level keeps the atoms of its first charge, and has no attraction between electron and hole. Each method's edges are its own highest filled and lowest empty levels of the same cell with nothing added. They can be tail states, and they and the film's own traps can lie on the miscoordinated atoms that a fast quench leaves. U is the level at which a charge gains an electron less that at which it loses one. It is given only at sites where every carrier is on or beside the defect, and the spin on the Na changes in both steps with no bond between anions made or broken, so its mean needn't be the difference of the mean levels. A carrier counts as spread if under about half of it lies in a sphere of 15 atoms' volume. So small a cell can't hold a shallow, hydrogen-like state. A state with no unpaired electron is spin-restricted. Each method has its own state of each charge, which is the lowest that it found, except that one with a spread carrier has to be 0.7 eV lower to count, and one with a carrier trapped elsewhere 0.5 eV. Charges that weren't tried can be lower, as the film itself can trap further carriers. A bond is any contact within 0.45 Å of the covalent radii's sum that no third atom bridges at over 80°. Formation energies have the Fermi level at the method's own valence edge, and exchange atoms with bcc Na. They leave out what the glass itself gained, where undoing the defect shows a gain. If the Na held all the change, its formal valence would be the charge. An atom's spin or share is that in its Voronoi cell.", "charges_tried": ["+1", "0"], "site": "3 of 6", "place_angstrom": [3.83, 8.35, 10.21], "the_host_cells_atoms_by_number_of_bonds_in_r2scan": {"O": {"2": 2, "3": 44, "4": 26}, "Zr": {"5": 1, "6": 14, "7": 17, "8": 4}}, "structure_before_relaxing_made_from_the_r2scan_host": {"lattice_angstrom": [[10.934, -0.122, 0.162], [-0.114, 11.28, 0.072], [0.161, 0.07, 10.862]], "positions_angstrom": {"O1": [3.13, 9.31, 3.2], "O2": [2.6, 5.38, 9.8], "O3": [5.47, 4.79, 5.38], "O4": [10.8, 6.61, 10.31], "O5": [4.55, 7.03, 3.26], "O6": [2.62, 10.76, 8.12], "O7": [4.6, 0.75, 9.43], "O8": [3.43, 4.46, 2.07], "O9": [6.38, 7.21, 7.99], "O10": [10.29, 1.44, 11.53], "O11": [7.09, 6.42, 3.68], "O12": [6.81, 1.28, 4.74], "O13": [9.45, -0.11, 6.65], "O14": [0.7, 9.49, 3.93], "O15": [7.52, 9.7, 7.96], "O16": [8.4, 7.69, 9.93], "O17": [2.09, 2.19, 8.44], "O18": [2.09, 0.56, 2.9], "O19": [9.95, 2.79, 7.47], "O20": [8.09, 10.7, 4.19], "O21": [4.83, 9.09, 8.9], "O22": [7.8, 10.85, 10.19], "O23": [1.36, 7.56, 6.01], "O24": [4.35, 2.72, 0.36], "O25": [3.5, 4.63, 7.32], "O26": [9.49, 7.07, 3.08], "O27": [10.01, 9.75, 10.71], "O28": [7.24, 2.45, 10.12], "O29": [2.85, 8.97, 0.73], "O30": [9.56, 6.37, 6.43], "O31": [8.59, 5.69, 1.14], "O32": [11.3, 3.45, 9.98], "O33": [6.01, 9.33, 2.89], "O34": [0.92, 5.54, 1.14], "O35": [10.4, 11.09, 2.65], "O36": [4.42, 11.37, 4.52], "O37": [10.81, 5.21, 4.39], "O38": [1.76, 3.09, 3.58], "O39": [4.76, 0.81, 1.92], "O40": [8.69, 3.93, 5.16], "O41": [4.44, 7.04, 6.27], "O42": [0.84, 10.7, 6.16], "O43": [-0.87, 3.77, 2.12], "O44": [10.79, 1.36, 4.8], "O45": [3.03, 5.32, 4.55], "O46": [4.48, 3.01, 3.83], "O47": [6.97, 3.86, 3.37], "O48": [7.43, 1.69, 7.17], "O49": [7.08, 4.29, 7.31], "O50": [3.61, 6.7, 0.73], "O51": [1.58, 7.08, 3.39], "O52": [0.49, 8.33, 1.2], "O53": [8.52, -2.15, 1.88], "O54": [2.6, 1.38, 5.91], "O55": [9.32, 8.7, 5.12], "O56": [7.27, 0.68, 1.59], "O57": [3.28, 9.25, 5.98], "O58": [-0.09, 0.63, 8.6], "O59": [2.0, -0.06, 10.96], "O60": [5.85, 5.12, 1.22], "O61": [8.75, 4.98, 9.45], "O62": [4.89, 2.57, 6.55], "O63": [2.16, 8.43, 9.18], "O64": [5.61, 5.13, 9.49], "O65": [1.75, 2.48, 11.95], "O66": [5.15, 10.12, 0.27], "O67": [11.18, 5.35, 8.0], "O68": [6.61, 9.12, 5.47], "O69": [5.36, 10.92, 7.0], "O70": [6.27, 7.72, 11.27], "O71": [10.48, 8.63, 8.12], "O72": [1.26, 3.57, 6.27], "Zr73": [6.75, 3.14, 5.47], "Zr74": [9.7, 6.71, 8.46], "Zr75": [10.09, 10.6, 4.74], "Zr76": [8.11, 3.04, 8.47], "Zr77": [9.52, 7.8, 0.93], "Zr78": [0.22, 1.96, 2.57], "Zr79": [1.01, 1.56, 10.16], "Zr80": [1.61, 5.07, 3.0], "Zr81": [6.15, 0.06, 3.25], "Zr82": [8.96, -0.27, 1.03], "Zr83": [0.53, 1.47, 6.7], "Zr84": [10.26, 4.59, 0.39], "Zr85": [1.49, 9.95, 1.99], "Zr86": [1.77, 4.26, 8.33], "Zr87": [3.31, 3.48, 5.48], "Zr88": [4.24, 4.82, 10.97], "Zr89": [5.41, 5.53, 7.36], "Zr90": [6.99, 5.89, -0.26], "Zr91": [7.69, 8.39, 3.82], "Zr92": [8.64, 5.02, 3.35], "Zr93": [4.13, 0.97, 7.46], "Zr94": [3.44, 10.21, 9.93], "Zr95": [5.26, 5.06, 3.3], "Zr96": [5.36, 8.72, 6.94], "Zr97": [4.59, 8.38, 1.72], "Zr98": [3.38, 2.28, 2.22], "Zr99": [1.96, 7.23, 10.82], "Zr100": [10.34, 4.45, 6.24], "Zr101": [7.32, 11.15, 6.26], "Zr102": [2.62, 10.86, 4.73], "Zr103": [10.79, 7.36, 4.73], "Zr104": [9.37, 10.25, 8.75], "Zr105": [3.12, 7.51, 4.69], "Zr106": [1.57, 9.12, 7.35], "Zr107": [6.62, 9.15, 9.83], "Zr108": [5.93, 1.19, 10.98], "Na109": [3.83, 8.35, 10.21]}}, "gap_in_hse06_ev": 5.15, "gap_in_r2scan_ev": 3.99, "levels": [{"charges": "+1/0", "above_valence_edge_in_hse06_ev": 4.71, "below_conduction_edge_in_hse06_ev": 0.44, "above_valence_edge_in_r2scan_ev": 3.79, "notes_on_hse06": ["Here the spin changes on the atoms beside the Na, and hardly on the Na itself."]}], "vertical_levels": [{"from_charge": "0", "to_charge": "+1", "above_valence_edge_in_hse06_ev": 3.85, "below_conduction_edge_in_hse06_ev": 1.29}], "states_in_hse06": [{"charge": "+1", "unpaired_electrons": 0, "lowest_of_the_charges_tried_at_fermi_levels": "below 4.71 eV", "formation_energy_in_r2scan_ev": -3.12, "correction_included_in_hse06_ev": 0.19, "bonds_of_the_added_Na": "O at 2.25, O at 2.26, O at 2.28, O at 2.30, O at 2.40, O at 2.57 Å", "other_minima": [{"uncorrected_energy_over_this_in_hse06_ev": 0.1, "unpaired_electrons": 0}], "unpaired_electrons_tried_in_either_method": [0], "starts": {"HSE06": 2, "r²SCAN": 7}, "largest_force_ev_per_angstrom": 0.023, "relaxed_positions_of_atoms_that_moved_over_0.15_angstrom": {"Zr86": [1.74, 4.11, 8.38], "Na109": [2.62, 6.65, 7.72]}}, {"charge": "0", "unpaired_electrons": 1, "carriers": "on or beside the defect", "lowest_of_the_charges_tried_at_fermi_levels": "above 4.71 eV", "formation_energy_in_r2scan_ev": 0.67, "bonds_of_the_added_Na": "O at 2.26, O at 2.28, O at 2.30, O at 2.31, O at 2.42, O at 2.56 Å", "atoms_with_most_spin": [{"atom": "Zr106", "spin": 0.49, "from_the_added_atom_angstrom": 2.8, "bonds": "O at 2.05, O at 2.14, O at 2.15, O at 2.15, O at 2.17, O at 2.34 Å"}], "unpaired_electrons_tried_in_either_method": [1], "starts": {"HSE06": 3, "r²SCAN": 21}, "largest_force_ev_per_angstrom": 0.022, "relaxed_positions_of_atoms_that_moved_over_0.15_angstrom": {"O42": [0.83, 10.81, 6.01], "Zr106": [1.5, 9.27, 7.35], "Na109": [2.6, 6.69, 7.71]}}]}